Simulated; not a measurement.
{"formula": "C22H19CuN3O5S", "space_group": "P1", "property": "electric field gradients and quadrupole couplings", "method": {"name": "r²SCAN+rVV10", "program": "dft", "known_error": "In our tests on 74 crystals, none a known magnet or with a U, 83 quadrupole couplings lay typically 10% from the measured ones, but small ones can be far off, and in four salts with nearly degenerate d orbitals Fe's Mössbauer splittings were mostly 1.6 to 3 times too large."}, "notes": ["The gradients are for atoms at rest. Vzz is the tensor's principal value of largest size. A coupling is the size of eQVzz/h, for the isotope's tabulated quadrupole moment Q (Stone, IAEA, INDC(NDS)-0833, 2021). A site's number counts its element's sites in the structure's order.", "The gradients are those of the magnetic state, whose order, uneven filling of the orbitals or slight distortion can give a site a gradient or an asymmetry that the structure's symmetry forbids. Where it makes a site's atoms differ, the largest is given. An NQR line leaves out the hyperfine field of that order, which would split it.", "Our tests had no ²H, and no ¹⁴N in a molecule. Where water or a CH₃, NH₃ or NH₄ group turns, a measured coupling is an average, and can be far smaller.", "The remaining notes are on the crystal's structure and ground state.", "r²SCAN binds monovalent Cu in oxides too weakly against divalent Cu and the metal, by about 0.1 eV for each Cu atom in our test against measurement. So it makes Cu₂O unstable against CuO and Cu, though the real one is stable.", "Without a U, the gap in r²SCAN+rVV10 of a compound with moments on an open d shell can be several times too narrow.", "r²SCAN+rVV10 can choose the wrong magnetic order, or give one to a crystal that really has none."], "caution": "Some of these results are doubtful; see the notes after them.", "values": {"sites": {"N1": {"Vzz_1e21_V_per_m2": -8.33, "asymmetry": 0.79, "isotope": "14N", "quadrupole_coupling_size_MHz": 4.12, "highest_NQR_line_MHz": 3.9}, "N2": {"Vzz_1e21_V_per_m2": -5.46, "asymmetry": 0.03, "isotope": "14N", "quadrupole_coupling_size_MHz": 2.7, "highest_NQR_line_MHz": 2.04}, "N3": {"Vzz_1e21_V_per_m2": -5.6, "asymmetry": 0.02, "isotope": "14N", "quadrupole_coupling_size_MHz": 2.77, "highest_NQR_line_MHz": 2.09}, "H1": {"Vzz_1e21_V_per_m2": 2.62, "asymmetry": 0.05, "isotope": "2H", "quadrupole_coupling_size_MHz": 0.181, "highest_NQR_line_MHz": 0.138}, "H2": {"Vzz_1e21_V_per_m2": 2.82, "asymmetry": 0.07, "isotope": "2H", "quadrupole_coupling_size_MHz": 0.195, "highest_NQR_line_MHz": 0.15}, "H3": {"Vzz_1e21_V_per_m2": 2.76, "asymmetry": 0.2, "isotope": "2H", "quadrupole_coupling_size_MHz": 0.191, "highest_NQR_line_MHz": 0.153}, "H4": {"Vzz_1e21_V_per_m2": 2.8, "asymmetry": 0.07, "isotope": "2H", "quadrupole_coupling_size_MHz": 0.194, "highest_NQR_line_MHz": 0.149}, "H5": {"Vzz_1e21_V_per_m2": 2.81, "asymmetry": 0.06, "isotope": "2H", "quadrupole_coupling_size_MHz": 0.194, "highest_NQR_line_MHz": 0.149}, "H6": {"Vzz_1e21_V_per_m2": 2.66, "asymmetry": 0.06, "isotope": "2H", "quadrupole_coupling_size_MHz": 0.184, "highest_NQR_line_MHz": 0.141}, "H7": {"Vzz_1e21_V_per_m2": 2.78, "asymmetry": 0.06, "isotope": "2H", "quadrupole_coupling_size_MHz": 0.192, "highest_NQR_line_MHz": 0.147}, "H8": {"Vzz_1e21_V_per_m2": 2.85, "asymmetry": 0.05, "isotope": "2H", "quadrupole_coupling_size_MHz": 0.197, "highest_NQR_line_MHz": 0.15}, "H9": {"Vzz_1e21_V_per_m2": 2.81, "asymmetry": 0.06, "isotope": "2H", "quadrupole_coupling_size_MHz": 0.194, "highest_NQR_line_MHz": 0.148}, "H10": {"Vzz_1e21_V_per_m2": 2.74, "asymmetry": 0.05, "isotope": "2H", "quadrupole_coupling_size_MHz": 0.189, "highest_NQR_line_MHz": 0.145}, "H11": {"Vzz_1e21_V_per_m2": 2.82, "asymmetry": 0.05, "isotope": "2H", "quadrupole_coupling_size_MHz": 0.195, "highest_NQR_line_MHz": 0.148}, "H12": {"Vzz_1e21_V_per_m2": 2.86, "asymmetry": 0.04, "isotope": "2H", "quadrupole_coupling_size_MHz": 0.197, "highest_NQR_line_MHz": 0.15}, "H13": {"Vzz_1e21_V_per_m2": 2.76, "asymmetry": 0.04, "isotope": "2H", "quadrupole_coupling_size_MHz": 0.191, "highest_NQR_line_MHz": 0.145}, "H14": {"Vzz_1e21_V_per_m2": 2.86, "asymmetry": 0.06, "isotope": "2H", "quadrupole_coupling_size_MHz": 0.197, "highest_NQR_line_MHz": 0.151}, "H15": {"Vzz_1e21_V_per_m2": 2.83, "asymmetry": 0.03, "isotope": "2H", "quadrupole_coupling_size_MHz": 0.195, "highest_NQR_line_MHz": 0.148}, "H16": {"Vzz_1e21_V_per_m2": 2.67, "asymmetry": 0.04, "isotope": "2H", "quadrupole_coupling_size_MHz": 0.184, "highest_NQR_line_MHz": 0.14}, "H17": {"Vzz_1e21_V_per_m2": 2.76, "asymmetry": 0.09, "isotope": "2H", "quadrupole_coupling_size_MHz": 0.191, "highest_NQR_line_MHz": 0.147}, "H18": {"Vzz_1e21_V_per_m2": 2.68, "asymmetry": 0.06, "isotope": "2H", "quadrupole_coupling_size_MHz": 0.185, "highest_NQR_line_MHz": 0.142}, "H19": {"Vzz_1e21_V_per_m2": 2.85, "asymmetry": 0.04, "isotope": "2H", "quadrupole_coupling_size_MHz": 0.197, "highest_NQR_line_MHz": 0.15}, "Cu": {"Vzz_1e21_V_per_m2": -5.97, "asymmetry": 0.27, "Vzz_axis": "at 84° to its shortest bond (to O)", "isotope": "63Cu", "quadrupole_coupling_size_MHz": 31.8, "highest_NQR_line_MHz": 16.1}, "C1": {"Vzz_1e21_V_per_m2": -2.28, "asymmetry": 0.85}, "C2": {"Vzz_1e21_V_per_m2": 2.69, "asymmetry": 0.42}, "C3": {"Vzz_1e21_V_per_m2": 3.16, "asymmetry": 0.14}, "C4": {"Vzz_1e21_V_per_m2": 3.34, "asymmetry": 0.37}, "C5": {"Vzz_1e21_V_per_m2": 2.77, "asymmetry": 0.14}, "C6": {"Vzz_1e21_V_per_m2": -2.06, "asymmetry": 0.45}, "C7": {"Vzz_1e21_V_per_m2": 3.76, "asymmetry": 0.77}, "C8": {"Vzz_1e21_V_per_m2": 2.83, "asymmetry": 0.03}, "C9": {"Vzz_1e21_V_per_m2": 3.86, "asymmetry": 0.17}, "C10": {"Vzz_1e21_V_per_m2": 3.18, "asymmetry": 0.18}, "C11": {"Vzz_1e21_V_per_m2": 3.3, "asymmetry": 0.18}, "C12": {"Vzz_1e21_V_per_m2": 3.19, "asymmetry": 0.22}, "C13": {"Vzz_1e21_V_per_m2": 3.39, "asymmetry": 0.19}, "C14": {"Vzz_1e21_V_per_m2": 3.41, "asymmetry": 0.8}, "C15": {"Vzz_1e21_V_per_m2": 2.76, "asymmetry": 0.14}, "C16": {"Vzz_1e21_V_per_m2": 3.93, "asymmetry": 0.15}, "C17": {"Vzz_1e21_V_per_m2": 3.92, "asymmetry": 0.46}, "C18": {"Vzz_1e21_V_per_m2": 0.89, "asymmetry": 0.54}, "C19": {"Vzz_1e21_V_per_m2": 2.85, "asymmetry": 0.15}, "C20": {"Vzz_1e21_V_per_m2": -2.3, "asymmetry": 0.85}, "C21": {"Vzz_1e21_V_per_m2": 3.11, "asymmetry": 0.37}, "C22": {"Vzz_1e21_V_per_m2": 2.32, "asymmetry": 0.2}, "O1": {"Vzz_1e21_V_per_m2": 15.4, "asymmetry": 0.88, "isotope": "17O", "quadrupole_coupling_size_MHz": 9.54, "highest_NQR_line_MHz": 2.57}, "O2": {"Vzz_1e21_V_per_m2": -12.5, "asymmetry": 0.47, "isotope": "17O", "quadrupole_coupling_size_MHz": 7.75, "highest_NQR_line_MHz": 2.24}, "O3": {"Vzz_1e21_V_per_m2": 9.54, "asymmetry": 0.69, "isotope": "17O", "quadrupole_coupling_size_MHz": 5.9, "highest_NQR_line_MHz": 1.64}, "O4": {"Vzz_1e21_V_per_m2": 11.6, "asymmetry": 0.07, "isotope": "17O", "quadrupole_coupling_size_MHz": 7.16, "highest_NQR_line_MHz": 2.15}, "O5": {"Vzz_1e21_V_per_m2": 12.4, "asymmetry": 0.09, "isotope": "17O", "quadrupole_coupling_size_MHz": 7.66, "highest_NQR_line_MHz": 2.3}, "S": {"Vzz_1e21_V_per_m2": 0.89, "asymmetry": 0.56, "isotope": "33S", "quadrupole_coupling_size_MHz": 1.49, "highest_NQR_line_MHz": 0.782}}}, "structure": {"cell": {"a": 6.164, "b": 8.993, "c": 10.163, "alpha": 107.78, "beta": 105.27, "gamma": 103.92}, "sites": [["N", "1a", 0.0017, 0.0026, -0.0023], ["N", "1a", 0.088, 0.7693, 0.7492], ["N", "1a", 0.7427, 0.8075, 0.5596], ["H", "1a", 0.0937, 0.386, -0.0068], ["H", "1a", 0.206, 0.4291, 0.3565], ["H", "1a", 0.309, 0.1833, 0.871], ["H", "1a", 0.2737, 0.1873, 0.6468], ["H", "1a", 0.2924, 0.8214, 0.964], ["H", "1a", 0.3153, 0.3128, 0.0773], ["H", "1a", 0.3512, 0.7759, 0.2439], ["H", "1a", 0.4505, 0.4954, 0.6233], ["H", "1a", 0.4488, 0.0958, 0.1855], ["H", "1a", 0.4797, 0.9086, 0.5208], ["H", "1a", 0.5309, 0.6444, 0.8916], ["H", "1a", 0.5659, 0.5994, 0.1344], ["H", "1a", 0.6814, 0.3591, 0.7937], ["H", "1a", 0.7734, 0.2661, 0.4289], ["H", "1a", 0.8337, 0.4675, 0.707], ["H", "1a", 0.8852, 0.288, 0.7204], ["H", "1a", 0.8786, 0.4643, 0.1774], ["H", "1a", 0.965, 0.2201, 0.1382], ["H", "1a", 0.9463, 0.017, 0.4018], ["Cu", "1a", 0.8753, 0.901, 0.7807], ["C", "1a", 0.0424, 0.6883, 0.6032], ["C", "1a", 0.1063, 0.5066, 0.3946], ["C", "1a", 0.1288, 0.0702, 0.4092], ["C", "1a", 0.1393, 0.2748, 0.9915], ["C", "1a", 0.1682, 0.5871, 0.5509], ["C", "1a", 0.1782, 0.0449, 0.2797], ["C", "1a", 0.2592, 0.7534, 0.8486], ["C", "1a", 0.3132, 0.1662, 0.5461], ["C", "1a", 0.3484, 0.5717, 0.6586], ["C", "1a", 0.392, 0.6532, 0.8065], ["C", "1a", 0.4105, 0.1157, 0.2864], ["C", "1a", 0.4958, 0.7543, 0.3139], ["C", "1a", 0.5475, 0.2382, 0.5555], ["C", "1a", 0.5662, 0.8293, 0.4686], ["C", "1a", 0.5926, 0.2113, 0.4238], ["C", "1a", 0.6126, 0.6553, 0.2533], ["C", "1a", 0.7036, 0.1251, 0.9187], ["C", "1a", 0.7465, 0.3438, 0.7023], ["C", "1a", 0.7981, 0.6285, 0.3473], ["C", "1a", 0.8563, 0.7087, 0.501], ["C", "1a", 0.9284, 0.5264, 0.2963], ["C", "1a", 0.9536, 0.1591, 0.0244], ["O", "1a", 0.1447, 0.1888, 0.8502], ["O", "1a", 0.5909, 0.2177, 0.9552], ["O", "1a", 0.6308, 1.0034, 0.793], ["O", "1a", 0.7224, 0.9207, 0.1294], ["O", "1a", 0.9672, 0.7531, 0.0569], ["S", "1a", 0.9436, 0.9163, 0.1053]], "relaxed_in": "r²SCAN+rVV10", "starting_structure": "a measured one from the Crystallography Open Database"}, "ground_state": {"method": "r²SCAN+rVV10", "program": "dft", "energy_above_hull_meV_per_atom": 224, "magnetic_order": "ferromagnetic", "kind_of_order_is_decided_in_this_method": false}, "notes_on_the_results": {"notes": ["By Löwdin's projections, Cu's d orbitals hold 9.32 electrons, and dxy + dx²−y² − (dxz + dyz)/2 − dz² is −0.53, with z along the axis of Vzz. These counts move charge from anions to cations, so they compare only between sites with like neighbours, and to about 0.03 electron. A positive imbalance makes Vzz more positive, but uneven p orbitals, which aren't counted, often outweigh it.", "Where the asymmetry is near 1, Vzz's sign and axis say little.", "The remaining notes are on the crystal's structure and ground state.", "Its volume ends 6% smaller than in the measured structure from which it began. The calculation leaves out thermal and zero-point expansion.", "The magnetic order is undecided, since the lowest states are too close to rank with confidence."]}, "run_times": {"this_property": ["r²SCAN+rVV10 single point with electric field gradients (51 atoms, 96 k-points, spin-polarised): 2.3 min on 16 vCPUs (AMD EPYC).", "r²SCAN+rVV10 single point (51 atoms, 96 k-points, spin-polarised): 2.4 min on 16 vCPUs (AMD EPYC).", "Together these used 75 vCPU-minutes."]}}